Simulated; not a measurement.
{"series": "Scattering at the faces of Cu (fcc), with about half of a further layer, on the sites nearest to one point", "what_changes": "the face", "about": "These values are gathered from the members' own records, and the series may have further members that aren't given here. A pair of members is compared in the methods that have both. The methods disagree on it if two put it in opposite orders, each by more than any stated margin, and it's otherwise too close to tell if one is within that margin. Signs are counted likewise. A percentage is null where the mean size is within the margin. Agreement between methods doesn't show that they're right.", "quantities": [{"quantity": "drift_lost", "methods_and_checks": ["Plane-wave PAW DFT in the DFT code gave the probabilities with which the face reflects each Bloch state at the Fermi level of a half-infinite crystal into each other one. Boltzmann's equation then gave what that costs a current along the face, with the crystal's own band velocities and one mean free path for all states. Nothing is fitted. Structures were relaxed in r²SCAN (with rVV10 under a sheet), in cells about 1 nm wide, but for steps and ordered layers. A learned potential first relaxed any defects and roughness, and annealed or melted any cover that was laid at random, which may have ordered. All methods share those structures. Faces and their endings were chosen by their geometry, and not by their energies. drift_lost is 0 for a face that keeps every electron's velocity along it, and 1 for a diffuse one, and it passes 1 where electrons are turned back. One minus it is the specularity that gives a thick film the same resistivity under Fuchs' boundary condition on this crystal's own Fermi surface. That isn't the one that the free-electron formula would fit, nor the share that keeps its wavevector. The added resistivity times the thickness is for one such face on a film that is much thicker than the mean free path, and doesn't depend on that path. Both are means over the current's directions in the face, unless one is named. A point defect's cross-section is the rise in drift_lost over the flat bare face's, times the area for each defect. The atoms are frozen. Left out are roughness on scales beyond the cell, any conduction by surface states or by a covering layer itself, collisions while an electron lingers at the face, and a thin film's own quantised bands. This method missed its lab check. The main method differed from 14 measured rises in resistivity of thin single-crystal films, of 6 elemental metals, by a factor of 1.8 on average (all too low), with a guessed roughness or cover and the other face diffuse. In the one magnet it was over fourfold too low. It differed from 12 measured effects of covering or roughening a face by a factor of 2.0 on average, and on differences between one metal's covers did hardly better than predicting none. Nearly all of those measurements are from one laboratory. No compound has a firm check. Earlier calculations of scattering at faces missed too. For adsorbates in eight small cells, a cutoff of 570 eV, a thicker slab and a denser self-consistent mesh each moved drift_lost by at most 1.5%, four times the summed k-points by at most 3% (but one bare face's by 7%), and a deeper and finer relaxation by at most 6%. Cells 1.5 times as wide moved it by at most 3% for four rough faces and by +13% for an oxidised one, and raised four lone adsorbates' cross-sections by 0 to 23%. A smearing of 0.2 eV can itself change a face's reflections. Quantum wave packets, in tight-binding models fitted to DFT, were run on wide unrelaxed films 4 to 10 nm thick, with a lifetime of 15 fs. Their rise over the bulk's resistivity was the following multiple of this model's for the same finite film: 1.07 to 1.4 for rough Cu(111) and Cu(100), 1.4 to 1.6 for rough Rh(111), 1.6 to 2.4 for rough Mo(100), 0.8 to 0.9 for flat Cu(111), 1.2 to 1.3 for flat Rh(111), and 1.6 to 1.9 for flat Mo(100). On flat Cu(100) they gave a rise of 2 to 4%, where this model gives under 0.5%."], "members": [{"member": "Cu(111)", "note": "It has one in each 89 Å². A whole layer of the conductor is 2.06 Å thick.", "r²SCAN": 0.557, "PBEsol": 0.559, "LAK": 0.562}, {"member": "Cu(100)", "note": "It has one in each 102 Å². A whole layer of the conductor is 1.79 Å thick.", "r²SCAN": 0.488, "PBEsol": 0.483, "LAK": 0.491}, {"member": "Cu(110)", "note": "It has one in each 108 Å². A whole layer of the conductor is 1.26 Å thick.", "r²SCAN": 0.329, "PBEsol": 0.327, "LAK": 0.329}], "agreement": {"margin": 0.02, "all methods": {"on_each_member's_sign": {"agree": 3, "disagree": 0}, "on_each_pair's_order": {"agree": 3, "disagree": 0}}, "PBEsol against r²SCAN": {"on_each_member's_sign": {"agree": 3, "disagree": 0}, "on_each_pair's_order": {"agree": 3, "disagree": 0}, "mean_difference": -0.00167, "mean_absolute_difference_as_percent_of_the_mean_size": 0.7, "mean_absolute_difference_in_changes_between_members_as_percent_of_their_mean_size": 3.1}, "LAK against r²SCAN": {"on_each_member's_sign": {"agree": 3, "disagree": 0}, "on_each_pair's_order": {"agree": 3, "disagree": 0}, "mean_difference": 0.00267, "mean_absolute_difference_as_percent_of_the_mean_size": 0.6, "mean_absolute_difference_in_changes_between_members_as_percent_of_their_mean_size": 2.2}}}, {"quantity": "one face's added resistivity times the film's thickness, in µΩ cm nm", "methods_and_checks": ["Plane-wave PAW DFT in the DFT code gave the probabilities with which the face reflects each Bloch state at the Fermi level of a half-infinite crystal into each other one. Boltzmann's equation then gave what that costs a current along the face, with the crystal's own band velocities and one mean free path for all states. Nothing is fitted. Structures were relaxed in r²SCAN (with rVV10 under a sheet), in cells about 1 nm wide, but for steps and ordered layers. A learned potential first relaxed any defects and roughness, and annealed or melted any cover that was laid at random, which may have ordered. All methods share those structures. Faces and their endings were chosen by their geometry, and not by their energies. drift_lost is 0 for a face that keeps every electron's velocity along it, and 1 for a diffuse one, and it passes 1 where electrons are turned back. One minus it is the specularity that gives a thick film the same resistivity under Fuchs' boundary condition on this crystal's own Fermi surface. That isn't the one that the free-electron formula would fit, nor the share that keeps its wavevector. The added resistivity times the thickness is for one such face on a film that is much thicker than the mean free path, and doesn't depend on that path. Both are means over the current's directions in the face, unless one is named. A point defect's cross-section is the rise in drift_lost over the flat bare face's, times the area for each defect. The atoms are frozen. Left out are roughness on scales beyond the cell, any conduction by surface states or by a covering layer itself, collisions while an electron lingers at the face, and a thin film's own quantised bands. This method missed its lab check. The main method differed from 14 measured rises in resistivity of thin single-crystal films, of 6 elemental metals, by a factor of 1.8 on average (all too low), with a guessed roughness or cover and the other face diffuse. In the one magnet it was over fourfold too low. It differed from 12 measured effects of covering or roughening a face by a factor of 2.0 on average, and on differences between one metal's covers did hardly better than predicting none. Nearly all of those measurements are from one laboratory. No compound has a firm check. Earlier calculations of scattering at faces missed too. For adsorbates in eight small cells, a cutoff of 570 eV, a thicker slab and a denser self-consistent mesh each moved drift_lost by at most 1.5%, four times the summed k-points by at most 3% (but one bare face's by 7%), and a deeper and finer relaxation by at most 6%. Cells 1.5 times as wide moved it by at most 3% for four rough faces and by +13% for an oxidised one, and raised four lone adsorbates' cross-sections by 0 to 23%. A smearing of 0.2 eV can itself change a face's reflections. Quantum wave packets, in tight-binding models fitted to DFT, were run on wide unrelaxed films 4 to 10 nm thick, with a lifetime of 15 fs. Their rise over the bulk's resistivity was the following multiple of this model's for the same finite film: 1.07 to 1.4 for rough Cu(111) and Cu(100), 1.4 to 1.6 for rough Rh(111), 1.6 to 2.4 for rough Mo(100), 0.8 to 0.9 for flat Cu(111), 1.2 to 1.3 for flat Rh(111), and 1.6 to 1.9 for flat Mo(100). On flat Cu(100) they gave a rise of 2 to 4%, where this model gives under 0.5%."], "members": [{"member": "Cu(111)", "note": "It has one in each 89 Å². A whole layer of the conductor is 2.06 Å thick.", "r²SCAN": 6.5, "PBEsol": 6.46, "LAK": 6.6}, {"member": "Cu(100)", "note": "It has one in each 102 Å². A whole layer of the conductor is 1.79 Å thick.", "r²SCAN": 5.56, "PBEsol": 5.54, "LAK": 5.6}, {"member": "Cu(110)", "note": "It has one in each 108 Å². A whole layer of the conductor is 1.26 Å thick.", "r²SCAN": 4.33, "PBEsol": 4.29, "LAK": 4.34}], "agreement": {"margin": 0.3, "all methods": {"on_each_member's_sign": {"agree": 3, "disagree": 0}, "on_each_pair's_order": {"agree": 3, "disagree": 0}}, "PBEsol against r²SCAN": {"on_each_member's_sign": {"agree": 3, "disagree": 0}, "on_each_pair's_order": {"agree": 3, "disagree": 0}, "mean_difference": -0.0333, "mean_absolute_difference_as_percent_of_the_mean_size": 0.6, "mean_absolute_difference_in_changes_between_members_as_percent_of_their_mean_size": 0.9}, "LAK against r²SCAN": {"on_each_member's_sign": {"agree": 3, "disagree": 0}, "on_each_pair's_order": {"agree": 3, "disagree": 0}, "mean_difference": 0.05, "mean_absolute_difference_as_percent_of_the_mean_size": 0.9, "mean_absolute_difference_in_changes_between_members_as_percent_of_their_mean_size": 4.1}}}]}